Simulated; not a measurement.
{"formula": "La2Ni4IrSn3", "space_group": "P-4m2", "property": "orbital make-up of the electronic states", "method": {"name": "r²SCAN, with Löwdin's projections of the states", "program": "our DFT code", "known_error": "In our tests on 61 crystals, our DFT code and VASP agreed within 0.05 eV on a centre and 1 point on a share nine times in ten, but another choice of orbitals often changes a share by 10 to 60% of itself, and typically moves a centre by 0.1 eV, or by 0.3 for an early metal's d and 0.7 for a metal's p."}, "notes": ["Our DFT code projects the states on free atoms' orbitals, made orthogonal by Löwdin's method, and our own script averages over energy, so counts and shares are approximate.", "A shell's centre is the mean energy of the middle 80% of its filled states, over all its element's atoms, and its marks are the means around their 10% and 90% points. Its count includes its share of the bonds, so a formally empty shell has one too.", "Energies are from the Fermi level, and states are counted down to −12 eV, or −17 for La 5d, Sn 5s and Sn 5p. A shell may have gaps between its marks, so its centre is a mean and needn't be a level. Weight in a distant band can pull a mark far out, and the centre too.", "Densities of states are of both spins, and are converged to about 5%, except beside narrow peaks and in dips. Those at the Fermi level are averaged over about 0.1 eV, so beside a steep edge they take in its tail.", "The rest of the states lies in shells that aren't named, such as most elements' outer s, or in no orbital, as between the atoms. Most metals' empty p shells aren't projected on, so their neighbours' counts and shares take in part of that weight.", "The d shell of La is wide enough to take in part of the neighbours' states, so its weight in the filled states and at the Fermi level can be too high.", "The f shell of La is empty in the free atom, so its count is mixed in from other states, and its weight in the filled states and at the Fermi level depends much on the projection.", "These states are calculated without spin–orbit coupling, which would split Ir 5d and Sn 5p.", "The remaining notes are on the crystal's structure and ground state.", "The magnetic orders were compared without spin–orbit coupling, which is strong on Ir, and can change which is lowest."], "caution": "The crystal's structure or ground state is in some doubt; see the notes after the results.", "structure": {"cell": {"a": 4.335, "c": 10.357}, "sites": [["La", "2g", 0, 0.5, 0.2555], ["Ni", "1a", 0, 0, 0], ["Ni", "1b", 0.5, 0.5, 0], ["Ni", "2g", 0, 0.5, 0.6264], ["Ir", "1c", 0.5, 0.5, 0.5], ["Sn", "1d", 0, 0, 0.5], ["Sn", "2g", 0, 0.5, 0.8747]], "relaxed_in": "r²SCAN", "starting_structure": "a calculated one from the Alexandria database"}, "values": {"filled_shells": {"La 5d": {"electrons_per_atom": 2.2, "centre_eV": -2.51, "lower_mark_eV": -6.8, "upper_mark_eV": -0.4}, "La 4f": {"electrons_per_atom": 0.2, "centre_eV": -1.76, "lower_mark_eV": -4.3, "upper_mark_eV": -0.3}, "Ni 3d": {"electrons_per_atom": 8.9, "centre_eV": -1.84, "lower_mark_eV": -3.1, "upper_mark_eV": -0.8}, "Ir 5d": {"electrons_per_atom": 8.1, "centre_eV": -2.61, "lower_mark_eV": -4.2, "upper_mark_eV": -0.5}, "Sn 5s": {"electrons_per_atom": 1.4, "centre_eV": -7.9, "lower_mark_eV": -9.1, "upper_mark_eV": -4.0}, "Sn 5p": {"electrons_per_atom": 3.0, "centre_eV": -2.97, "lower_mark_eV": -5.1, "upper_mark_eV": -0.7}}, "states_at_the_fermi_level_per_eV_per_atom": 0.82, "mean_states_per_eV_per_atom_in_ranges_from_the_fermi_level": {"−1.5 to 0 eV": 1.25, "−0.3 to 0 eV": 0.87, "0 to 0.3 eV": 0.8, "0 to 1.5 eV": 0.58}, "shares_at_the_fermi_level_percent": {"Ni 3d": 41, "Ir 5d": 18, "Sn 5p": 16, "La 5d": 16, "Sn 5s": 2, "La 4f": 2, "the rest": 6}, "states_at_the_fermi_level_per_eV_per_atom_of_its_element": {"La 5d": 0.64, "La 4f": 0.08, "Ni 3d": 0.84, "Ir 5d": 1.45, "Sn 5s": 0.054, "Sn 5p": 0.44}}, "ground_state": {"method": "r²SCAN", "program": "our DFT code", "energy_above_hull_meV_per_atom": 102, "magnetic_order": "ferromagnetic", "kind_of_order_is_decided_in_this_method": false}, "notes_on_the_results": {"notes": ["Within 1.5 eV of the Fermi level the density of states, per eV and atom and averaged over about 0.1 eV, is highest (2.88) at the lower end of that range. Within 1.5 eV of the Fermi level it is lowest (0.43) at +1.45 eV.", "The remaining notes are on the crystal's structure and ground state.", "The magnetic order is undecided, since the lowest states are too close to rank with confidence. DFT often gives a metal weak moments that the real one lacks, so this one's may not be real."]}, "run_times": {"this_property": ["Our DFT code, r²SCAN single point with density of states, 2 runs (10 atoms, 1,575-point k-mesh for the density of states, spin-polarised): 66 s (256 k-points) and 97 s (864 k-points) on 16 vCPUs (AMD EPYC)."]}}